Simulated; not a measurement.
{"formula": "AlVO4", "space_group": "C2/m", "property": "Raman spectrum", "method": {"name": "harmonic modes at Γ, from force constants, Born charges and Raman tensors by perturbation theory in r²SCAN, with Placzek's formula for a powder's areas at 532 nm and 300 K, off resonance", "program": "The DFT code, with our own scripts for the modes, their symmetries and their areas", "known_error": "In our tests on 40 insulators, half of 110 measured Raman lines were met within 1.4%, and nine in ten within 7%; the line of largest area was the one that is measured strongest in 8 of 10 crystals (whose spectra we took from memory), and no efficiency was set against a measured one."}, "notes": ["Strongest means of largest area. Widths aren't calculated, and a narrow line may stand taller.", "Only a few kinds of bond are examined in naming a mode's motion, so it may also stretch others.", "The remaining notes are on the crystal's structure and ground state.", "In our tests on thirteen oxides of pentavalent V, the gap in r²SCAN was from 13% narrower than the measured one to 30% wider, and more often wider."], "caution": "Some of these results are doubtful; see the notes after them.", "structure": {"cell": {"a": 11.665, "b": 3.601, "c": 6.372, "beta": 107.87}, "sites": [["Al", "4i", 0.2053, 0, 0.3179], ["V", "4i", 0.1012, 0, 0.7386], ["O", "4i", 0.0515, 0, 0.3465], ["O", "4i", 0.1405, 0, 0.0088], ["O", "4i", 0.2616, 0, 0.6476], ["O", "4i", 0.3667, 0, 0.3027]], "relaxed_in": "r²SCAN", "starting_structure": "a calculated one from the Alexandria database"}, "values": {"lines_allowed_by_symmetry": 18, "strongest_line_cm-1": 981, "strongest_line_percent_of_area": 23, "strongest_line_efficiency_1e-9_per_cm_per_sr": 1200, "total_efficiency_1e-9_per_cm_per_sr": 5400, "lines": [{"frequency_cm-1": 137, "symmetry": "Bg", "area_percent_of_strongest": 67, "kinetic_energy_and_motion": "V 86%"}, {"frequency_cm-1": 178, "symmetry": "Ag", "area_percent_of_strongest": 5, "kinetic_energy_and_motion": "O 95%"}, {"frequency_cm-1": 199, "symmetry": "Ag", "area_percent_of_strongest": 25, "kinetic_energy_and_motion": "V 53%, O 30%, Al 18%"}, {"frequency_cm-1": 209, "symmetry": "Ag", "area_percent_of_strongest": 7, "kinetic_energy_and_motion": "V 47%, O 33%, Al 20%"}, {"frequency_cm-1": 276, "symmetry": "Bg", "area_percent_of_strongest": 23, "kinetic_energy_and_motion": "O 89%"}, {"frequency_cm-1": 298, "symmetry": "Bg", "area_percent_of_strongest": 37, "kinetic_energy_and_motion": "O 89%"}, {"frequency_cm-1": 359, "symmetry": "Ag", "area_percent_of_strongest": 4, "kinetic_energy_and_motion": "O 68%, Al 29%"}, {"frequency_cm-1": 362, "symmetry": "Bg", "area_percent_of_strongest": 4, "kinetic_energy_and_motion": "Al 60%, O 39%"}, {"frequency_cm-1": 397, "symmetry": "Ag", "area_percent_of_strongest": 7, "kinetic_energy_and_motion": "O 64%, Al 32%"}, {"frequency_cm-1": 432, "symmetry": "Ag", "area_percent_of_strongest": 20, "kinetic_energy_and_motion": "O 84%, Al 15%"}, {"frequency_cm-1": 448, "symmetry": "Ag", "area_percent_of_strongest": 29, "kinetic_energy_and_motion": "O 70%, Al 18%"}, {"frequency_cm-1": 495, "symmetry": "Ag", "area_percent_of_strongest": 21, "kinetic_energy_and_motion": "Al 44%, O 37%, V 18%"}, {"frequency_cm-1": 505, "symmetry": "Ag", "area_percent_of_strongest": 14, "kinetic_energy_and_motion": "O 89%"}, {"frequency_cm-1": 547, "symmetry": "Bg", "area_percent_of_strongest": 24, "kinetic_energy_and_motion": "O 81%, Al 18%; stretches V–O"}, {"frequency_cm-1": 567, "symmetry": "Ag", "area_percent_of_strongest": 6, "kinetic_energy_and_motion": "O 67%, V 18%, Al 15%"}, {"frequency_cm-1": 833, "symmetry": "Bg", "area_percent_of_strongest": 1, "kinetic_energy_and_motion": "O 89%"}, {"frequency_cm-1": 872, "symmetry": "Ag", "area_percent_of_strongest": 47, "kinetic_energy_and_motion": "O 81%, V 19%; stretches V–O"}, {"frequency_cm-1": 981, "symmetry": "Ag", "area_percent_of_strongest": 100, "kinetic_energy_and_motion": "O 83%, V 17%; stretches V–O"}], "optical_modes_by_where_symmetry_allows_them": {"Raman": "12Ag + 6Bg", "infrared": "5Au + 10Bu"}, "mean_electronic_permittivity": 4.71}, "ground_state": {"method": "r²SCAN", "program": "dft", "energy_above_hull_meV_per_atom": 11, "magnetic_order": "none"}, "notes_on_the_results": {"notes": ["The line at 137 cm⁻¹ is 67% as strong as the strongest, so the calculation's error could make them change places.", "In the vibration at 981 cm⁻¹, with the largest move of an atom taken as 0.1 Å, the first-order changes of length include 0.00 to +0.13 Å for V–O (1.64 to 1.87 Å long, and changing most at 1.64) and −0.10 to +0.01 Å for Al–O (1.84 to 2.00 Å long, and changing most at 1.88).", "For the three strongest lines, the sites with at least 15% of the kinetic energy are: O2 (77%) and V (17%) in the Ag line at 981 cm⁻¹; V (86%) in the Bg line at 137 cm⁻¹; O1 (76%) and V (19%) in the Ag line at 872 cm⁻¹. An element's sites are numbered in the structure's order.", "With a least direct gap of only 2.75 eV in r²SCAN, the Raman strengths are rough, and in our test a gap of 1.2 eV gave ZnO the wrong strongest line. They grow fast as a gap narrows, so any error in the gap shows in them, and a laser of 2.33 eV that is near the real gap, or above it, gives other strengths, by resonance.", "A separate calculation of its harmonic spectrum, by frozen waves, found no imaginary mode at its own wavevectors.", "The remaining notes are on the crystal's structure and ground state.", "The crystal lies 11 meV per atom above another structure of this formula, one from the Materials Project in space group P-1."]}, "run_times": {"this_property": ["r²SCAN DFPT Γ-point phonons, permittivity and Born charges with their ground state (12 atoms, 120 k-points, further k-points of its own for the field's response): 20 s on 16 vCPUs (AMD EPYC).", "r²SCAN DFPT Raman tensors and χ⁽²⁾ with their ground state (12 atoms, 196 k-points, further k-points of its own for the field's response): 54 s on 16 vCPUs (Intel Xeon).", "Together these used 20 vCPU-minutes."]}}